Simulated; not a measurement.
{"formula": "PtSnS", "space_group": "Pca2_1", "property": "lattice thermal conductivity", "of": {"temperature_K": 600}, "method": {"name": "the phonons' Boltzmann equation with three-phonon, four-phonon and isotope scattering, and wave-like tunnelling between branches, on forces from r²SCAN", "program": "The DFT code, phono3py 4.13 and FourPhonon 1.3, with our own scripts for the force constants", "known_error": "In our test of r²SCAN near 300 K on 44 crystals that are bonded in three dimensions, it lay typically 13% above single crystals' measured values and 50% above polycrystals', and one in ten was off by a factor of 2."}, "notes": ["The crystal is taken as perfectly ordered, and any mixing of its elements on one kind of site, as in a solid solution, would usually lower the conductivity, and greatly if their masses differ widely.", "The conductivity is a mean over directions, for the perfect lattice as it is at 0 K, whether or not that survives to this temperature.", "The force constants were fitted to the forces in 118 randomly displaced supercells, with Born charges found by perturbation theory with r²SCAN.", "The strongest bonds set the cubic forces' share, which says little of a loosely held atom.", "The carriers' medians are weighted by the heat that each mode carries, and that of the free path needn't be the product of the other two. These medians follow whichever modes still carry the heat, so more scattering can raise them.", "Branches are counted from the lowest at each wavevector.", "The phonons' mesh has 729 wavevectors, and a listed mode's share of the heat is that of all its equivalent wavevectors together. The modes nearest Γ also stand for the longer waves that the mesh misses, so their shares, and those of the lowest frequencies, depend on the mesh.", "Tunnelling between branches is in the conductivity, and is left out of the shares of the heat and of the medians.", "The grains' walls are taken to scatter every phonon. The values by axis within one grain have the bulk crystal's tunnelling.", "Wavevectors q are in the reciprocal axes of the conventional cell.", "The values leave out spin–orbit coupling."], "structure": {"cell": {"a": 6.165, "b": 6.174, "c": 6.144}, "sites": [["Pt", "4a", 0.0072, 0.2359, 0], ["Sn", "4a", 0.1163, 0.6334, 0.1131], ["S", "4a", 0.1196, 0.1277, 0.3787]], "relaxed_in": "r²SCAN", "starting_structure": "a calculated one from the Open Quantum Materials Database"}, "values": {"conductivity_W_per_m_K": 6.1, "conductivity_by_axis_W_per_m_K": {"a": 6.1, "b": 5.3, "c": 7.0}, "isotopically_pure_conductivity_W_per_m_K": 6.2, "conductivity_in_100_nm_grains_W_per_m_K": 3.9, "conductivity_by_axis_within_one_100_nm_grain_W_per_m_K": {"a": 4.0, "b": 3.3, "c": 4.6}, "frequency_below_which_heat_is_carried_in_100_nm_grains_cm-1": {"50%": 64, "90%": 107}, "percent_of_heat_by_the_lowest_three_branches_in_100_nm_grains": 70, "lattice_thermal_diffusivity_mm2_per_s": 2.9, "isochoric_heat_capacity_MJ_per_m3_K": 2.08, "heat_carriers": {"median_free_path_nm": 53, "median_speed_km_per_s": 2.3, "median_lifetime_ps": 19, "percent_of_heat_capacity_that_carries_half_the_heat": 1.5}, "frequency_below_which_heat_is_carried_cm-1": {"50%": 57, "90%": 98}, "percent_of_heat_by_frequency_cm-1": {"0 to 40": 28, "40 to 60": 27, "60 to 80": 25, "80 to 100": 11, "100 to 120": 5, "over 120": 4}, "percent_of_heat_by_branch": {"1": 25, "2": 26, "3": 27, "4": 5, "5": 3, "6": 2, "7 to 36": 12}, "modes_that_carry_the_most_heat": [{"branch": 3, "at": "q = (1/9, 1/9, 1/9)", "equivalent_wavevectors": 8, "frequency_cm-1": 46, "speed_km_per_s": 4.2, "lifetime_ps": 38, "percent_of_heat": 3.0}, {"branch": 3, "at": "q = (1/9, 0, 0)", "equivalent_wavevectors": 2, "frequency_cm-1": 29, "speed_km_per_s": 4.8, "lifetime_ps": 58, "percent_of_heat": 2.0}, {"branch": 3, "at": "q = (0, 0, 1/9)", "equivalent_wavevectors": 2, "frequency_cm-1": 30, "speed_km_per_s": 4.8, "lifetime_ps": 54, "percent_of_heat": 1.9}, {"branch": 3, "at": "q = (0, 1/9, 1/9)", "equivalent_wavevectors": 4, "frequency_cm-1": 39, "speed_km_per_s": 4.4, "lifetime_ps": 36, "percent_of_heat": 1.8}, {"branch": 3, "at": "q = (0, 1/9, 0)", "equivalent_wavevectors": 2, "frequency_cm-1": 30, "speed_km_per_s": 4.9, "lifetime_ps": 49, "percent_of_heat": 1.7}, {"branch": 3, "at": "q = (1/9, 1/9, 0)", "equivalent_wavevectors": 4, "frequency_cm-1": 39, "speed_km_per_s": 4.4, "lifetime_ps": 30, "percent_of_heat": 1.4}, {"branch": 3, "at": "q = (1/9, 0, 1/9)", "equivalent_wavevectors": 4, "frequency_cm-1": 39, "speed_km_per_s": 4.3, "lifetime_ps": 28, "percent_of_heat": 1.3}, {"branch": 1, "at": "q = (1/9, 1/9, 1/9)", "equivalent_wavevectors": 8, "frequency_cm-1": 28, "speed_km_per_s": 2.6, "lifetime_ps": 33, "percent_of_heat": 1.1}], "heat_capacity_weighted_anharmonic_linewidth_percent_of_frequency": 0.83, "cubic_forces_at_classical_thermal_displacements_percent_of_harmonic": 20, "four_phonon_percent_of_heat_carrying_phonons_scattering": 10, "tunnelling_percent_of_conductivity": 1}, "ground_state": {"method": "r²SCAN", "program": "dft", "energy_above_hull_meV_per_atom": 0, "magnetic_order": "none"}, "notes_on_the_results": {"notes": ["The conductivity would be 12% higher without four-phonon scattering, and 1% lower in the relaxation-time approximation.", "Our own correction for the longest sound waves, which phono3py's mesh samples poorly, gives 9% of the conductivity.", "By the fitted force constants, the lowest optical mode at Γ is 87 cm⁻¹, moving the atoms mostly along c, with 58% of its kinetic energy on Pt and 39% on Sn; and the lowest mode of the waves that double the cell, at q = (0, 1/2, 0), is 53 cm⁻¹, moving the atoms mostly along a, with 52% of its kinetic energy on Pt and 45% on Sn.", "A separate calculation of its harmonic spectrum, by frozen waves, found no imaginary mode at its own wavevectors.", "The remaining notes are on the crystal's structure and ground state.", "At its size, the gap in r²SCAN is typically 20 to 40% too narrow, by our tests, and can be under half the real one."]}, "run_times": {"this_property": ["Drawing of randomly displaced supercells: 1 s on 4 vCPUs (Intel Xeon).", "r²SCAN single point, 104 runs: from 10 s (48 atoms, 6 k-points) to 48 s (60 atoms, 18 k-points) on 16 vCPUs (AMD EPYC), summing to 30 min.", "r²SCAN single point, 18 runs (36 atoms): from 25 s to 38 s (both of those: 2×2×2 k-mesh) on 4 vCPUs (AMD EPYC), summing to 10 min.", "r²SCAN DFPT permittivity and Born charges with their ground state (12 atoms, 96 k-points, 8×8×8 k-mesh for the density and further k-points of its own for the field's response): 3.1 min on 16 vCPUs (AMD EPYC).", "phono3py and FourPhonon, phonon Boltzmann transport with three-phonon scattering and randomly sampled four-phonon processes, after a fit of force constants to given forces (12 atoms, 729 three-phonon q-points): 3.6 min on 16 vCPUs (Intel Xeon).", "Together these used 10 vCPU-hours."]}}